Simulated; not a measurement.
{"formula": "Ag2CdSiTe3S", "space_group": "Cm", "property": "Seebeck coefficient against doping and temperature", "of": {"carriers": "holes"}, "method": {"name": "Boltzmann equation at a constant relaxation time, on HSE06's bands with spin–orbit coupling, as our own script fitted them to its levels and r²SCAN's", "program": "The DFT code and BoltzTraP2 26.3.1", "known_error": "In our tests on 16 doped crystals with gaps under 1 eV in r²SCAN, it missed 66 measured coefficients by 20 μV/K in the median, and nine in ten by under 70."}, "notes": ["BoltzTraP2 interpolated the bands from 328 k-points that symmetry leaves distinct, and misses further points near the edges by about 1 meV.", "Each mass is that of one parabolic band with as many holes and the same conductivity or Seebeck coefficient.", "The values without an axis are for grains of all orientations side by side. In so low a symmetry the axes are the conductivity's principal ones, which are found anew at each doping and temperature.", "While one sign of carrier conducts, the coefficient depends on how the relaxation time changes with energy, and not on its length. The second set of values has scattering in proportion to the density of states, which in doped crystals missed measurements by more, nearly always falling short, and sometimes had the wrong sign.", "Doping only moves the Fermi level in the static crystal's bands, which is crude at 10²¹ per cm³. Phonon drag and polarons are left out, and whether the crystal can be so doped or so heated isn't calculated.", "The remaining notes are on the crystal's structure and ground state.", "r²SCAN+rVV10 puts Cu's and Ag's filled d levels too high, so such a compound's gap is typically 0.6 to 1.1 eV too narrow, and can close."], "caution": "Some of these results are doubtful; see the notes after them.", "structure": {"cell": {"a": 8.512, "b": 8.705, "c": 7.389, "beta": 124}, "sites": [["Ag", "4b", 0, 0.221, 0], ["Cd", "2a", 0.5042, 0, 0.465], ["Si", "2a", 0.0198, 0, 0.4628], ["Te", "2a", 0.6597, 0, 0.2077], ["Te", "4b", 0.1175, 0.2275, 0.7153], ["S", "2a", 0.1288, 0, 0.2621]], "relaxed_in": "r²SCAN+rVV10", "starting_structure": "a calculated one from the Open Quantum Materials Database"}, "values": {"net_doping_per_cm3": [1e+18, 1e+19, 1e+20, 1e+21], "seebeck_coefficient_microvolt_per_K": {"300 K": [472, 281, 126, 50], "600 K": [598, 401, 220, 88], "900 K": [664, 470, 279, 117]}, "seebeck_coefficient_with_scattering_by_density_of_states_microvolt_per_K": {"300 K": [376, 192, 58, 17], "600 K": [495, 300, 126, 36], "900 K": [510, 370, 185, 58]}, "seebeck_coefficient_by_axis_microvolt_per_K": {"best conducting": {"300 K": [477, 286, 130, 54], "600 K": [604, 408, 225, 89], "900 K": [669, 474, 282, 113]}, "second": {"300 K": [452, 262, 111, 40], "600 K": [573, 377, 198, 84], "900 K": [644, 457, 269, 121]}, "third": {"300 K": [476, 286, 127, 34], "600 K": [595, 398, 215, 88], "900 K": [657, 468, 277, 134]}}, "conductivity_over_relaxation_time_1e18_per_ohm_m_s": {"300 K": [0.055, 0.55, 5.1, 35], "600 K": [0.047, 0.47, 4.4, 33], "900 K": [0.04, 0.39, 3.8, 30]}, "conductivity_over_relaxation_time_by_axis_1e18_per_ohm_m_s": {"best conducting": {"300 K": [0.11, 1.1, 10, 78], "600 K": [0.097, 0.97, 9.3, 73], "900 K": [0.084, 0.84, 8.1, 66]}, "second": {"300 K": [0.033, 0.32, 2.6, 13], "600 K": [0.023, 0.23, 2.0, 13], "900 K": [0.018, 0.18, 1.7, 12]}, "third": {"300 K": [0.024, 0.23, 2.3, 12], "600 K": [0.02, 0.2, 1.9, 12], "900 K": [0.017, 0.17, 1.6, 12]}}, "undoped_seebeck_coefficient_microvolt_per_K": {"600 K": -517, "900 K": -352}, "undoped_seebeck_coefficient_with_scattering_by_density_of_states_microvolt_per_K": {"600 K": -937, "900 K": -623}, "undoped_seebeck_coefficient_by_axis_microvolt_per_K": {"best conducting": {"600 K": -195, "900 K": -114}, "second": {"600 K": -762, "900 K": -545}, "third": {"600 K": -744, "900 K": -526}}, "undoped_conductivity_over_relaxation_time_1e18_per_ohm_m_s": {"600 K": 6e-05, "900 K": 0.0047}, "undoped_conductivity_over_relaxation_time_by_axis_1e18_per_ohm_m_s": {"best conducting": {"600 K": 7.6e-05, "900 K": 0.0061}, "second": {"600 K": 5.6e-05, "900 K": 0.0042}, "third": {"600 K": 4.8e-05, "900 K": 0.0037}}, "undoped_carriers_of_each_sign_per_cm3": {"600 K": 300000000000000.0, "900 K": 2.7e+16}, "fermi_level_below_the_valence_band_top_eV": {"300 K": [-0.07, 0.0, 0.09, 0.27], "600 K": [-0.21, -0.09, 0.05, 0.25], "900 K": [-0.39, -0.21, -0.02, 0.23]}, "conductivity_mass_in_electron_masses": {"300 K": [0.51, 0.52, 0.55, 0.81], "600 K": [0.6, 0.6, 0.64, 0.86], "900 K": [0.71, 0.72, 0.74, 0.93]}, "seebeck_mass_in_electron_masses": {"300 K": [0.84, 0.88, 1.0, 1.7], "600 K": [1.1, 1.1, 1.2, 1.6], "900 K": [1.3, 1.3, 1.3, 1.5]}, "highest_power_factor_over_relaxation_time_1e10_W_per_m_K2_s": {"300 K": 9.3, "600 K": 28, "900 K": 44}, "doping_at_that_power_factor_per_cm3": {"300 K": 7e+20, "600 K": 5e+20, "900 K": 6e+20}, "seebeck_coefficient_at_that_power_factor_microvolt_per_K": {"300 K": 60, "600 K": 122, "900 K": 152}, "with_a_coefficient_of_at_least_100_microvolt_per_K": {"highest_power_factor_over_relaxation_time_1e10_W_per_m_K2_s": {"300 K": 8.5}, "doping_at_that_power_factor_per_cm3": {"300 K": 2e+20}, "seebeck_coefficient_at_that_power_factor_microvolt_per_K": {"300 K": 102}}, "gap_of_these_bands_eV": 1.13}, "ground_state": {"method": "r²SCAN+rVV10", "program": "dft", "energy_above_hull_meV_per_atom": 63, "magnetic_order": "none"}, "notes_on_the_results": {"notes": ["The bands are r²SCAN's, corrected by a fit to HSE06's own levels at 40 k-points. Near the edges the fit misses a point that is left out of it by about 4 meV, on average.", "The bands have a gap of 1.13 eV, against a gap of 0.69 eV in r²SCAN with spin–orbit coupling.", "Within 0.3 eV of their top, the valence bands have maxima at a point near k = (1, 0, −0.43) (2 valleys, in one spin–orbit branch) and at Γ (one valley, 0.04 eV lower). Here k is in the reciprocal axes of the conventional cell. Valleys with a barrier of under 15 meV between them count as one. Where the coupling parts the spins, a valley that is named for a point may lie beside it.", "The undoped values hang on the gap, and the coefficient above all on the assumption that electrons and holes have the same relaxation time. At 600 and 900 K they hold only for a perfect crystal, since a real one's defects can outnumber so few carriers. At 600 K the coefficient can be tens of μV/K off, since the sums count no state over 18 kT from the Fermi level. At 300 K the gap is too wide for the sums to give them.", "The highest power factor is sought among the dopings of 10¹⁷ to 10²¹ per cm³ that give the coefficient the carriers' own sign, and leave the Fermi level within 0.5 eV of the gap. At 300 K its coefficient is under 100 μV/K in size, so the carriers' own conduction of heat would leave a poor thermoelectric."]}, "run_times": {"this_property": ["r²SCAN single point, 2 runs (8 atoms): 10 s (45 k-points) and 25 s (180 k-points) on 4 vCPUs (AMD EPYC).", "r²SCAN single point with band energies (8 atoms, 100 k-points, bands at 178 k-points): 18 s on 16 vCPUs (AMD EPYC).", "r²SCAN single point with band energies (8 atoms, 100 k-points, bands at 22 k-points): 17 s on 4 vCPUs (AMD EPYC).", "r²SCAN+SOC single point with band energies, 7 runs (8 atoms, 80 k-points): from 16 s (bands at 8 k-points) to 51 s (bands at 127 k-points) on 16 vCPUs (AMD EPYC), summing to 3.5 min.", "Gaussian-process model of a hybrid's correction to the bands, 3 runs: 2 s each on 4 vCPUs (AMD EPYC), summing to 6 s.", "HSE06+SOC single point with band energies, 2 runs (8 atoms, 16 k-points, light settings): 1.9 min (bands at 14 k-points) and 2.9 min (bands at 18 k-points) on 16 vCPUs (AMD EPYC).", "BoltzTraP2, band interpolation and Boltzmann transport (8 atoms, 10 bands, 328 irreducible k-points): 21 s on 4 vCPUs (AMD EPYC).", "BoltzTraP2, band interpolation and search for valleys (8 atoms, 10 bands, 328 irreducible k-points): 14 s on 4 vCPUs (AMD EPYC).", "Together these used 2.4 vCPU-hours."]}}